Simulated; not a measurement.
{"formula": "Bi2Se3", "space_group": "R-3m", "property": "barrier to an ion's migration", "of": {"ion": "Bi", "charge": 3, "mechanism": "interstitial", "path": "the easiest"}, "method": {"name": "HSE06 in a supercell, on paths from nudged elastic bands in the learned potential PET-MAD", "program": "The DFT code, with UPET 0.3.1 and ASE 3.30 for the paths", "known_error": "In our tests on 21 barriers of charged defects in insulators, nearly all of them vacancies, HSE06 missed the measured one by 0.16 eV on average and was too low in 17, where r²SCAN missed by 0.13 eV; none of those had a charge of over 2, for which supercells err more."}, "notes": ["The barrier is the least energy, above the lowest form of one isolated interstitial, at which the hops that were found join into an endless path. The energy to make the interstitial, its binding to other defects, and zero-point motion are left out.", "The potential's own values, the hops' lengths and the size corrections come from structures that the learned potential PET-MAD relaxed and DFT didn't. The potential was trained on r²SCAN, and has no notion of charge.", "Each energy has its own size correction, for the strain between the defect and its periodic copies, which the potential finds in a cell of 320 atoms.", "HSE06 samples the supercell's whole zone with a mesh of 4 k-points.", "The search follows a limited number of forms and hops, and can miss a lower path.", "Fixed settings of the search for hops, unless a run says otherwise: BFGS relaxes the defect's forms to 0.015 eV/Å or for 150 steps, whichever comes first. A band starts with 5 to 9 images between its ends, and has springs of 1 eV/Å² and the improved tangent. FIRE moves it to 0.3 eV/Å or for 25 steps, and then, with its top image climbing and looser limits for the others, to 0.04 eV/Å or for 80 steps. A band that passes a resting place is split there. A top image that hasn't settled is then moved on its own, by BFGS. A hop is given up if its ends relax to other places, if over 0.12 eV/Å is left on its top image, or if an atom jumps over 2.2 Å between images. In a larger cell BFGS relaxes each form and saddle to 0.01 eV/Å or for 110 steps, with a saddle kept from moving along its band. Any band still running 120 minutes into the search is stopped, and so is any relaxation at 180 minutes.", "Fixed settings of DFT's correction of a hop: it takes up to 10 quasi-Newton steps, which start from the potential's force constants and move no atom over 0.2 Å. They end once the next is predicted to change the energy by under 0.02 eV, or 0.06 after the last that is allowed, and that change is added. A saddle whose first forces reach 0.15 eV/Å (rms) is also tested by a step off it, if any step is left. HSE06 takes its own such steps after the semilocal functional's, from that one's geometry and force constants wherever it has settled the cell.", "The values leave out spin–orbit coupling.", "The remaining notes are on the crystal's structure and ground state.", "Without spin–orbit coupling, the gap in r²SCAN+rVV10 of a compound of Pb, Bi or Po can be far wider than the real one, as it is in PbTe and Bi₂Te₃.", "With spin–orbit coupling a gap in r²SCAN+rVV10 is usually too narrow, so it needn't be nearer the real one than the gap without."], "caution": "Some of these results are doubtful; see the notes after them.", "values": {"barrier_eV": 1.06, "path_crosses_the_crystal": "in the ab plane", "hops_calculated_in_DFT": [{"between": "two like interstitial sites", "length_Å": 4.14, "direction": "along a", "saddle_above_the_lowest_form_eV": 1.06}], "neighbours_of_the_moving_ion": {"at_the_limiting_saddle": "4 Se at 2.67 to 2.97 Å, 2 more Se at 3.43 Å and 2 Bi at 3.46 to 3.80 Å", "nearest_other_atom_there": "Se at 3.62 Å", "nearest_Se_there_had_they_not_moved": "2.10 to 3.85 Å"}, "size_correction_in_the_barrier_eV": 0.05, "by_the_learned_potential_alone": {"barrier_eV": 1.04, "energies_along_the_limiting_hop_without_size_correction_eV": [0.0, 0.14, 0.62, 0.99, 0.93, 0.87, 0.9, 0.99, 0.7, 0.15, 0.0], "limiting_hop_bows_by_Å": 1.2}}, "structure": {"cell": {"a": 4.144, "c": 29.347}, "sites": [["Bi", "6c", 0, 0, 0.3992], ["Se", "3a", 0, 0, 0], ["Se", "6c", 0, 0, 0.2145]], "relaxed_in": "r²SCAN+rVV10", "starting_structure": "a measured one from the Crystallography Open Database"}, "ground_state": {"method": "r²SCAN+rVV10", "program": "dft", "energy_above_hull_meV_per_atom": 0, "magnetic_order": "none"}, "notes_on_the_results": {"notes": ["The supercell has 80 atoms and repeats every 13.7 Å, with the crystal's lattice held. The interstitial is made by adding Bi³⁺, against a uniform background charge, so no polaron goes with it. A real interstitial may take a lower charge than that. The lattice is r²SCAN+rVV10's, and HSE06's own could give another barrier. Nothing is added to HSE06 for the dispersion forces that the ground state's method has. The potential has no notion of charge, so its own energies may be those of another charge.", "As the potential relaxes it, without DFT, the interstitial is at (0.33, 0.67, 0.17), with 6 Se at 2.88 Å and 2 Bi at 3.45 Å.", "In the potential, and before any correction for the cell's size, the limiting hop has a resting place on the way, 0.12 eV below the saddle.", "For comparison, r²SCAN+rVV10 by the DFT code puts the limiting saddle 1.07 eV above the same form of the interstitial, with the same correction for the cell's size, where HSE06 has 1.06.", "On the interstitial as r²SCAN+rVV10 had relaxed it, HSE06 found forces of 0.09 eV/Å (rms), and took 1 step, which moved atoms by up to 0.04 Å. On the saddle as r²SCAN+rVV10 had relaxed it, HSE06 found forces of 0.14 eV/Å (rms), and took 1 step, which moved atoms by up to 0.16 Å.", "To the potential this lattice is squeezed, with a mean pressure of 0.8 GPa, which can shift its own values.", "In the supercell the potential has 0.99 eV for the saddle that limits its own easiest path, and on the same structures, with no atom moved, a second potential, PET-OMat, has 1.02 eV."]}, "run_times": {"this_property": ["HSE06 single point (5 atoms, 64 k-points): 18 s on 16 vCPUs (AMD EPYC).", "HSE06 single point, 4 runs (81 atoms, 4 k-points, charged cell): 2.4 to 5.6 h each on 32 vCPUs (AMD EPYC), summing to 16 h.", "r²SCAN+rVV10 single point (5 atoms, 64 k-points): 6 s on 4 vCPUs (AMD EPYC).", "r²SCAN+rVV10 single point, 4 runs (81 atoms, 4 k-points, charged cell): 71 to 79 s each on 16 vCPUs (AMD EPYC), summing to 4.9 min.", "The learned potential PET-MAD, relaxations and nudged elastic bands for an interstitial's hops (81 atoms, at least 1 path, minima and saddles relaxed again with 321 atoms): 4.3 min on 16 vCPUs (AMD EPYC).", "The learned potential PET-MAD, finite-difference Hessian to precondition DFT's steps, 2 runs (81 atoms): 99 s to 1.7 min each on 4 vCPUs (AMD EPYC).", "Together these used 520 vCPU-hours."]}}